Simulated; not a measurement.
{"formula": "Ba3PdIn3", "space_group": "C2/m", "property": "relaxed structure and formation energy", "method": {"name": "r²SCAN", "program": "dft", "known_error": "On alloys and other crystals with few anions or none in our tests, it missed measured formation enthalpies by 0.05 eV per atom and volumes by 1.5% on average. Its competing phases and elements may have used any of our builds. Put on one zero, their energies agreed within 0.13 meV per atom in nine of ten, but about one magnetic run in fifty ended in another state."}, "notes": ["A learned potential took the relaxation's first steps, and DFT finished it. No distortion of lower symmetry was looked for, except any that an order of spins or orbitals brings, so the crystal may be unstable against one.", "The hull is built from a list of measured and predicted phases of these elements, in the same method. Most of those were relaxed by a learned potential and then loosely by DFT, which in a few left the potential's cell as it was.", "In our tests the cohesive energies of 22 transition metals missed by 0.4 eV per atom on average, and a compound carries its elements' errors in proportion.", "The states at the Fermi level are averaged over about 0.1 eV.", "A label such as Ba1 counts that element's sites, in the structure's order.", "The formation energy is relative to bcc Ba, fcc Pd (ferromagnetic in r²SCAN, unlike the real metal; the moments lower that metal by about 10 meV per Pd atom) and tetragonal In.", "Our list of phases has no other structure of this formula, so none was compared."], "values": {"formation_energy_eV_per_atom": -0.581, "energy_above_hull_meV_per_atom": 44, "cohesive_energy_eV_per_atom": 3.07, "band_gap_eV": 0.0, "states_at_fermi_level_per_eV_per_atom": 0.75, "unenhanced_sommerfeld_coefficient_mJ_per_K2_per_mol_of_atoms": 1.76, "density_g_per_cm3": 5.79, "volume_Å3_per_atom": 35.35, "magnetic_order": "none", "dimensions_of_bonding": 3, "is_polar": false, "nearest_neighbours_Å": {"Pd–In": 2.78, "In–In": 3.18, "Ba–Pd": 3.42, "Ba–In": 3.55}, "neighbours": {"Ba1": "3 Pd (2 at 3.42 and 1 at 4.05 Å), 7 In at 3.57 to 3.97 Å and 6 Ba (1 at 3.88 and 5 at 4.42 to 4.52 Å)", "Ba2": "7 In (2 at 3.62, 4 at 3.63 and 1 at 3.76 Å) and 6 Ba (2 at 4.40, 2 at 4.47 and 2 at 4.48 Å)", "Ba3": "2 Pd at 3.42 Å, 6 In at 3.55 to 3.87 Å and 7 Ba at 4.42 to 4.52 Å", "Pd": "4 In (2 at 2.78, 1 at 2.85 and 1 at 2.86 Å) and 5 Ba (4 at 3.42 and 1 at 4.05 Å)", "In1": "3 Pd (2 at 2.78 and 1 at 2.85 Å), 2 In at 3.26 Å and 6 Ba at 3.65 to 3.97 Å", "In2": "2 In at 3.18 and 3.19 Å (112° apart) and 7 Ba at 3.62 to 3.76 Å", "In3": "1 Pd at 2.86 Å, 1 In at 3.18 Å and 7 Ba at 3.55 to 3.87 Å"}, "lowest_mixture_of_other_formulas": [{"formula": "BaIn", "space_group": "Cmcm", "share_of_atoms": 0.571, "formation_energy_eV_per_atom": -0.579, "structure_is_from": "the Materials Project"}, {"formula": "BaPdIn", "space_group": "C2/m", "share_of_atoms": 0.429, "formation_energy_eV_per_atom": -0.687, "structure_is_from": "Alexandria"}], "energy_above_that_mixture_meV_per_atom": 44}, "structure": {"cell": {"a": 13.247, "b": 4.475, "c": 17.491, "beta": 107.31}, "sites": [["Ba", "4i", 0.0143, 0, 0.3927], ["Ba", "4i", 0.1165, 0, 0.9208], ["Ba", "4i", 0.2385, 0, 0.2419], ["Pd", "4i", 0.2958, 0, 0.6201], ["In", "4i", 0.308, 0, 0.46], ["In", "4i", 0.4008, 0, 0.9213], ["In", "4i", 0.4712, 0, 0.7628]], "relaxed_in": "r²SCAN", "before_relaxation": {"source": "a calculated one from the Alexandria database", "space_group": "C2/m", "cell": {"a": 13.368, "b": 4.42, "c": 17.709, "beta": 106.91}, "sites": [["Ba", "4i", 0.015, 0, 0.3917], ["Ba", "4i", 0.1189, 0, 0.9209], ["Ba", "4i", 0.2394, 0, 0.243], ["Pd", "4i", 0.2981, 0, 0.6216], ["In", "4i", 0.3112, 0, 0.4602], ["In", "4i", 0.4007, 0, 0.9214], ["In", "4i", 0.4736, 0, 0.7646]]}}, "notes_on_the_results": {"notes": ["The relaxed crystal is itself among the listed phases, one from Alexandria.", "No lower state came from starting with parallel or opposed spins."]}, "run_times": {"relaxation_and_ground_state": ["The learned potential PET-MAD, first guess at the structure, which DFT may not use (14 atoms): 14 s on 4 vCPUs (Intel Xeon).", "r²SCAN single point (14 atoms, 25 k-points, spin-polarised): 34 s on 4 vCPUs (AMD EPYC).", "r²SCAN single point, 9 runs (14 atoms, 80 k-points, light settings): from 10 s to 28 s (spin-polarised) on 16 vCPUs (AMD EPYC), summing to 2.6 min.", "r²SCAN relaxation, 2 runs (14 atoms): 29 s (90 k-points, 7 steps) and 31 s (216 k-points, 4 steps) on 16 vCPUs (AMD EPYC).", "r²SCAN single point with band energies (14 atoms, 108 k-points, bands at 144 k-points): 24 s on 16 vCPUs (AMD EPYC).", "Together these used 68 vCPU-minutes."]}}